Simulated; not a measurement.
{"formula": "CuCNH2S2", "space_group": "P2_12_12_1", "property": "elastic stiffness", "method": {"name": "r²SCAN, from the stresses under strains of about 1% with the atoms relaxed, at 0 K", "program": "dft", "known_error": "In our tests of r²SCAN on semiconductors and insulators without moments, the bulk modulus was typically 6% from the measured one (167 crystals), and the shear modulus 4%, mostly too high (57)."}, "notes": ["The constants are the independent ones, in Voigt's notation, with x along a and y in the plane of a and b.", "The first three moduli are a polycrystal's, as Hill's means of Reuss's and Voigt's bounds, and they give the sound speeds and the Debye temperature. The hydrostatic bulk modulus is a single crystal's, in the limit of zero pressure. The minimum conductivity is Cahill's estimate of what vibrations alone would carry in the same solid fully disordered, at high temperature, and isn't the crystal's.", "An elastically stable crystal can still have unstable vibrations.", "The remaining notes are on the crystal's structure and ground state.", "r²SCAN puts Cu's and Ag's filled d levels too high, so such a compound's gap is typically 0.6 to 1.1 eV too narrow, and can close."], "structure": {"cell": {"a": 5.922, "b": 6.651, "c": 9.5}, "sites": [["Cu", "4a", 0.0876, 0.2397, 0.1295], ["C", "4a", 0.0841, 0.0665, 0.7953], ["N", "4a", 0.0013, 0.0905, 0.6674], ["H", "4a", 0.0951, 0.0618, 0.5801], ["H", "4a", 0.1578, 0.6436, 0.846], ["S", "4a", 0.0889, 0.6066, 0.5619], ["S", "4a", 0.14, 0.0183, 0.3152]], "relaxed_in": "r²SCAN", "starting_structure": "a calculated one from the Materials Project"}, "values": {"bulk_modulus_GPa": 30.9, "shear_modulus_GPa": 17.9, "young_modulus_GPa": 45.0, "poisson_ratio": 0.26, "elastically_stable": true, "elastic_constants_GPa": {"C11": 82.4, "C12": 18.7, "C13": 21.2, "C22": 36.4, "C23": 18.0, "C33": 59.7, "C44": 12.5, "C55": 18.8, "C66": 22.2}, "density_g_per_cm3": 2.76, "hydrostatic_bulk_modulus_GPa": 29.1, "bulk_modulus_bounds_GPa": [29.1, 32.7], "shear_modulus_bounds_GPa": [17.0, 18.7], "universal_anisotropy_index": 0.63, "bulk_over_shear_modulus": 1.73, "young_moduli_along_x_y_z_GPa": [70.0, 28.9, 48.8], "linear_compressibilities_along_x_y_z_per_TPa": [5.25, 20.5, 8.72], "longitudinal_sound_speed_km_per_s": 4.45, "transverse_sound_speed_km_per_s": 2.54, "mean_sound_speed_km_per_s": 2.83, "debye_temperature_K": 355, "minimum_lattice_thermal_conductivity_W_per_m_K": 0.94}, "ground_state": {"method": "r²SCAN", "program": "dft", "energy_above_hull_meV_per_atom": 93, "magnetic_order": "none"}, "run_times": {"this_property": ["r²SCAN relaxation in a fixed cell for the elastic constants, 7 runs (28 atoms, 75 k-points): from 18 s (3 steps) to 48 s (7 steps) on 16 vCPUs (AMD EPYC), summing to 4.3 min."]}}